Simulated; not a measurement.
{"formula": "Sc2MgRuC", "space_group": "P4/mmm", "property": "Mössbauer parameters", "of": {"nucleus": "99Ru"}, "method": {"name": "r²SCAN", "program": "dft", "known_error": "In our tests its isomer shifts missed 11 measured ones by 0.06 mm/s on average, of a range of 1.9."}, "notes": ["The parameters are for atoms at rest. Velocities are for the γ ray of 89.4 keV. The coupling is eQVzz, for the excited level's tabulated quadrupole moment Q of +231 mb (Stone, IAEA, INDC(NDS)-0833, 2021).", "The isomer shift is against Ru metal, from the density at the nucleus by a straight line that is fitted to the measured shifts of 11 sites. Four of those are complex ions, which we calculated in salts of our own choice. We haven't compared this nucleus's calculated couplings with measured ones."], "values": {"sites": {"Ru": {"isomer_shift_mm_per_s": -0.03, "quadrupole_coupling_mm_per_s": -1.49, "Vzz_1e21_V_per_m2": -19.2, "asymmetry": 0, "Vzz_axis": "along c (towards a neighbouring C)"}}}, "structure": {"cell": {"a": 4.621, "c": 3.913}, "sites": [["Sc", "2e", 0, 0.5, 0.5], ["Mg", "1a", 0, 0, 0], ["Ru", "1c", 0.5, 0.5, 0], ["C", "1d", 0.5, 0.5, 0.5]], "relaxed_in": "r²SCAN", "starting_structure": "a calculated one from the Alexandria database"}, "ground_state": {"method": "r²SCAN", "program": "dft", "energy_above_hull_meV_per_atom": 37, "magnetic_order": "none"}, "notes_on_the_results": {"notes": ["By Löwdin's projections, Ru's d orbitals hold 7.29 electrons, and dxy + dx²−y² − (dxz + dyz)/2 − dz² is +0.59, with z along the axis of Vzz. These counts move charge from anions to cations, so they compare only between sites with like neighbours, and to about 0.03 electron. A positive imbalance makes Vzz more positive, but uneven p orbitals, which aren't counted, often outweigh it."]}, "run_times": {"this_property": ["r²SCAN single point with electric field gradients, 2 runs (5 atoms): 16 s (2,156 k-points) and 24 s (4,536 k-points) on 4 vCPUs (AMD EPYC).", "r²SCAN single point (5 atoms, 1,024 k-points): 11 s on 4 vCPUs (AMD EPYC).", "Together these used 3.4 vCPU-minutes."]}}